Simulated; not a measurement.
{"formula": "ZrPd15Bi4", "space_group": "P4/mmm", "property": "optical response and colour of a metal", "method": {"name": "r²SCAN", "program": "dft", "known_error": "In our tests on 21 metals, its reflectance near 633 nm missed the measured one by 4 percentage points in the median, but by 19 to 28 in copper, TiN and AuAl₂, and in an earlier test by 38 in VN."}, "notes": ["The spectrum is that of independent particles, without local fields or spin–orbit coupling. The free electrons' damping isn't calculated, but taken as 0.1 eV. The transitions between bands are smeared by 0.1 eV, and their lifetimes, which would smooth peaks and dips, are left out.", "A reflectance is a flat surface's at normal incidence, and the colour is that of its mirror reflection in daylight. They and ε are means over polarisations. The film is free-standing and has that mean ε, and the sunlight is AM1.5G. The sphere is far smaller than the wavelength, and a value for a range is a mean over photon energy.", "The lowest plasmon is taken as the first energy at which ε₁ rises through zero with an ε₂ under 2, or under 5 if that zero is sharp."], "values": {"unscreened_plasma_energy_of_free_electrons_eV": 3.19, "least_unscreened_plasma_energy_over_polarisations_eV": 2.5, "polarisation_of_plasmon_and_onset": "across c", "lowest_plasmon_eV": null, "interband_onset_eV": null, "reflectance_percent": {"450 nm": 60, "550 nm": 63, "633 nm": 64, "650 nm": 64}, "permittivity_at_633_nm": {"ε1": -3.6, "ε2": 34}, "interband_ε2": {"0.5 eV": 46, "0.75 eV": 40, "1 eV": 33, "1.25 eV": 27, "1.5 eV": 27, "2 eV": 33, "3 eV": 13, "5 eV": 7.5}, "plasmonic_quality_−ε1/ε2_at_633_nm": 0.1, "colour_CIELAB": {"L*": 83, "a*": 0, "b*": 3, "C*": 3}, "sunlight_absorbed_by_an_opaque_piece_percent": 40, "daylight_through_a_10_nm_film_percent": 16, "width_of_hyperbolic_range_eV": 0.0, "absorption_of_a_small_sphere_in_water_um2_per_um3": {"400 to 700 nm": 13, "700 to 1350 nm": 4.0}, "mean_interband_ε2_from_800_to_2500_nm": 34}, "structure": {"cell": {"a": 4.073, "c": 20.513}, "sites": [["Zr", "1a", 0, 0, 0], ["Pd", "1c", 0.5, 0.5, 0], ["Pd", "2e", 0, 0.5, 0.5], ["Pd", "2h", 0.5, 0.5, 0.1958], ["Pd", "2h", 0.5, 0.5, 0.3981], ["Pd", "4i", 0, 0.5, 0.0936], ["Pd", "4i", 0, 0.5, 0.2975], ["Bi", "2g", 0, 0, 0.1981], ["Bi", "2g", 0, 0, 0.3991]], "relaxed_in": "r²SCAN", "starting_structure": "a calculated one from the Alexandria database"}, "ground_state": {"method": "r²SCAN", "program": "dft", "energy_above_hull_meV_per_atom": 28, "magnetic_order": "none"}, "notes_on_the_results": {"notes": ["The free electrons' plasma energy is 3.19 eV (3.5 across c and 2.5 along c). The plasmon is given for light polarised across c, where the crystal conducts best. That polarisation's ε₁ first rises through zero at 0.90 eV, but with an ε₂ of 34 that is too damped to count as a plasmon. That polarisation has no plasmon up to 24 eV.", "Up to 8 eV, the mean ε₂ of the transitions between bands has a local peak of 41 at 1.8 eV. For light polarised across c, the ε₂ of the transitions between bands is already over 1 at 0.3 eV, the lowest energy that is looked at, so no onset is given.", "At 633 nm, depending on the polarisation, it reflects 65% across c and 61% along c, a contrast of 4 points.", "The absorption of a small sphere of it in water has no strong, clear peak between 0.5 and 5 eV, but rises to 67 μm² per μm³ by 5 eV. The sphere's plasmon needs ε₁ near −3.5 and a small ε₂.", "From 0.65 eV to 0.90 eV, ε₁ is negative for one polarisation and positive for another, and that is the widest of several such stretches. But to count as hyperbolic it has to be larger in size than ε₂ in both, and no such range is 0.05 eV wide. Within that stretch it comes nearest at 0.73 eV, where ε is −7.4 + 40i across c and 2.8 + 51i along c."]}, "run_times": {"this_property": ["r²SCAN single point with independent-particle optics (20 atoms, 256 k-points, 128-point k-mesh for the optics, 356 bands, k·p interpolation between the k-points): 58 s on 16 vCPUs (AMD EPYC)."]}}